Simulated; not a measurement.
{"formula": "ZnGeO3", "space_group": "R-3", "property": "infrared spectrum", "method": {"name": "r²SCAN, from the harmonic vibrations at Γ and the Born charges", "program": "dft", "known_error": "In our tests of r²SCAN on 200 measured infrared and Raman lines of 41 crystals, half of the frequencies were within 1.6% and nine in ten within 7%, soft ones worst, but no intensity was compared with a measurement."}, "notes": ["By symmetry, the optical modes are 5Ag + 5Eg, seen in Raman spectra alone; and 4Au + 4Eu, seen in infrared spectra alone.", "The lines are at their harmonic, transverse frequencies. Stability away from Γ wasn't calculated. Only some are described one by one, mostly the strongest. Intensities are areas, averaged over directions and for a mole of the formula as it's written. A relative one has the largest as 100, and is null where symmetry forbids the line. Brackets give the direction of the field that is absorbed. Only the main shares of the kinetic energy are given. A line with no motion named may still stretch bonds.", "The remaining notes are on the crystal's structure and ground state.", "The gap in r²SCAN is typically 20 to 30% too narrow, by our tests."], "caution": "The crystal's structure or ground state is in some doubt; see the notes after the results.", "structure": {"cell": {"a": 4.966, "c": 13.853}, "sites": [["Zn", "6c", 0, 0, 0.1326], ["Ge", "6c", 0, 0, 0.3437], ["O", "18f", 0.015, 0.3766, 0.9237]], "relaxed_in": "r²SCAN", "starting_structure": "a calculated one from the Materials Project"}, "values": {"infrared_active_lines": 8, "strongest_line_cm-1": 484, "its_intensity_km_per_mol": 1429, "total_intensity_km_per_mol": 3428, "highest_polar_longitudinal_frequency_cm-1": 709, "lines": [{"frequency_cm-1": 132, "symmetry": "Ag", "relative_intensity": null, "raman_active": true, "kinetic_energy": "Zn 89%"}, {"frequency_cm-1": 170, "symmetry": "Au (∥ c)", "relative_intensity": 23, "raman_active": false, "kinetic_energy": "Zn 58%, O 35%", "motion": "stretches Zn–O"}, {"frequency_cm-1": 201, "symmetry": "Eu (⊥ c)", "relative_intensity": 6, "raman_active": false, "kinetic_energy": "Zn 62%, Ge 29%"}, {"frequency_cm-1": 346, "symmetry": "Eu (⊥ c)", "relative_intensity": 59, "raman_active": false, "kinetic_energy": "O 83%, Ge 16%"}, {"frequency_cm-1": 422, "symmetry": "Au (∥ c)", "relative_intensity": 9, "raman_active": false, "kinetic_energy": "O 60%, Ge 33%"}, {"frequency_cm-1": 484, "symmetry": "Eu (⊥ c)", "relative_intensity": 100, "raman_active": false, "kinetic_energy": "O 84%", "motion": "stretches Ge–O and Zn–O"}, {"frequency_cm-1": 534, "symmetry": "Au (∥ c)", "relative_intensity": 39, "raman_active": false, "kinetic_energy": "O 79%, Ge 21%", "motion": "stretches Ge–O and Zn–O"}, {"frequency_cm-1": 570, "symmetry": "Eu (⊥ c)", "relative_intensity": 3, "raman_active": false, "kinetic_energy": "O 98%", "motion": "stretches Ge–O and Zn–O"}, {"frequency_cm-1": 708, "symmetry": "Ag", "relative_intensity": null, "raman_active": true, "kinetic_energy": "O 100%", "motion": "stretches Zn–O and Ge–O"}], "all_absorbing_lines_cm-1": [170, 201, 346, 422, 484, 534, 570, 654], "their_relative_intensities": [23, 6, 59, 9, 100, 39, 3, 1]}, "ground_state": {"method": "r²SCAN", "program": "dft", "energy_above_hull_meV_per_atom": 16, "magnetic_order": "none"}, "notes_on_the_results": {"notes": ["The Born charges, as means over directions and each element's atoms, are 2.43 for Zn, 3.92 for Ge and −2.11 for O.", "The remaining notes are on the crystal's structure and ground state.", "Learned potentials relaxed some other structures of this formula and put them higher, and DFT didn't calculate them, so one may still be lower."]}, "run_times": {"this_property": ["r²SCAN DFPT Γ-point phonons, permittivity and Born charges with their ground state (10 atoms, 98 k-points, 128-point k-mesh for the field's response in a reduced basis): 3.3 min on 16 vCPUs (Intel Xeon)."]}}